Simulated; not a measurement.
{"formula": "Fe14ZnGe", "space_group": "Cmmm", "property": "Bader charges", "method": {"name": "r²SCAN, with Bader's analysis of the density", "program": "our DFT code", "known_error": "In our tests on over 100 crystals, our DFT code's and VASP's mean charges of an element differed by 0.01 e in the median, and by about 0.3 e at most, in perchlorates, where our DFT code's match a calculation with all the electrons."}, "notes": ["Sites are numbered by element in the order of the structure's list, and are given only where an element's atoms differ by 0.05 e or more.", "A Bader charge is not an oxidation state: in a salt it's usually smaller, and in an alloy it also counts how the atoms share the space.", "Our own script averages the atoms' charges, and gives any maximum of the density on a bond between two like atoms of a non-metal or metalloid to those atoms.", "Electrons between the atoms, as in an electride, count as an atom's unless the density has a maximum there.", "The remaining notes are on the crystal's structure and ground state.", "r²SCAN puts the magnetic metals Cr, Fe and Co too low in energy beside many of their compounds, so one that has been made can seem unstable, most of all where that element is among its competing phases.", "r²SCAN can give a metal moments that are too large, or that the real one lacks, and can choose the wrong order."], "values": {"mean_charges_e": {"Fe": 0.04, "Zn": -0.09, "Ge": -0.48}, "charges_of_unlike_sites_e": {"Fe1": 0.0, "Fe2": -0.01, "Fe3": 0.05, "Fe4": 0.08, "Fe5": 0.04, "Fe6": 0.04}, "mean_basin_volumes_Å3": {"Fe": 11.7, "Zn": 12.0, "Ge": 14.9}}, "structure": {"cell": {"a": 5.956, "b": 8.016, "c": 8.01}, "sites": [["Fe", "2a", 0, 0, 0], ["Fe", "2b", 0.5, 0, 0], ["Fe", "4e", 0.25, 0.25, 0], ["Fe", "4f", 0.25, 0.25, 0.5], ["Fe", "8n", 0, 0.2493, 0.2532], ["Fe", "8o", 0.2513, 0, 0.2452], ["Zn", "2c", 0.5, 0, 0.5], ["Ge", "2d", 0, 0, 0.5]], "relaxed_in": "r²SCAN", "starting_structure": "a calculated one from the Alexandria database"}, "ground_state": {"method": "r²SCAN", "program": "our DFT code", "energy_above_hull_meV_per_atom": 23, "magnetic_order": "ferromagnetic"}, "run_times": {"this_property": ["Our DFT code, r²SCAN single point with Bader charges (16 atoms, 1,152 k-points, spin-polarised): 2.5 min on 16 vCPUs (AMD EPYC)."]}}